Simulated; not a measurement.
{"material": "amorphous As₅₀Ge₂₀Se₃₀", "nominal_atomic_percent": {"As": 50.0, "Ge": 20.0, "Se": 30.0}, "how_its_cells_were_made": "A learned potential (a NEP) cooled 6 melts of about 100 atoms (starting temperature 1200 K) at 0.7 K/ps, under 0.3 GPa, and another, PET-MAD, annealed them. VASP, in r²SCAN+rVV10 without spin, then relaxed each glass's atoms and volume at 0 K. The melts were cooled under a load, which was chosen to bring six trial glasses near their measured densities. So fast a quench leaves more disorder than a real glass has, and the composition may really crystallise or unmix.", "cell": "Number 3 of 6. One cell's values scatter about the glass's.", "atoms_in_the_cell": {"As": 50, "Ge": 20, "Se": 30}, "structure": {"method": "A learned potential's quench, last relaxed in r²SCAN+rVV10 by our DFT code.", "cubic_cell_side_angstrom": 13.975, "positions_angstrom": {"As": [[1.98, 13.3, 2.32], [1.89, 11.71, 0.43], [4.25, 11.47, 13.62], [8.73, 8.05, 8.18], [11.39, 8.34, 13.84], [1.97, 3.14, 1.85], [12.1, 6.86, 4.3], [1.18, 3.71, 11.92], [3.1, 9.78, 3.51], [8.11, 1.71, 3.14], [10.3, 2.02, 6.59], [6.17, 8.26, 8.42], [12.7, 8.57, 6.05], [11.98, 7.89, 11.49], [9.27, 11.01, 2.5], [9.1, 7.69, 0.22], [3.92, 4.84, 12.83], [11.03, 4.1, 13.7], [3.9, 9.4, 12.21], [1.84, 9.51, 1.46], [1.0, 1.6, 13.23], [0.49, 5.42, 13.54], [12.97, 4.64, 4.97], [0.77, 9.06, 9.78], [6.22, 3.29, 11.15], [12.83, 0.58, 12.52], [10.4, 1.37, 4.14], [13.94, 7.15, 2.75], [3.17, 1.23, 11.89], [3.11, 9.84, 9.79], [9.33, 8.48, 2.54], [4.88, 2.57, 13.1], [2.15, 11.94, 4.4], [2.57, 5.33, 0.91], [12.12, 0.71, 0.95], [13.39, 9.46, 2.19], [5.77, 1.73, 9.22], [9.07, 11.53, 0.12], [5.81, 9.34, 1.58], [11.34, 10.83, 13.52], [7.56, 9.56, 13.7], [12.72, 3.13, 1.27], [8.04, 3.79, 1.84], [13.23, 4.24, 10.51], [6.33, 9.42, 11.53], [8.89, 5.66, 8.91], [3.31, 1.94, 9.48], [9.33, 2.4, 0.21], [0.26, 8.79, 12.13], [7.03, 7.55, 2.75]], "Ge": [[7.23, 2.25, 5.34], [11.79, 2.75, 11.79], [3.8, 1.56, 4.59], [4.2, 13.02, 11.75], [11.31, 10.25, 11.07], [4.38, 13.07, 4.86], [1.42, 4.18, 4.11], [6.92, 8.3, 5.05], [11.94, 3.79, 7.21], [11.42, 3.46, 3.35], [8.25, 2.2, 11.96], [1.77, 7.76, 4.37], [12.12, 12.97, 7.23], [6.83, 11.13, 2.96], [13.3, 11.16, 9.78], [9.35, 12.78, 8.81], [5.51, 13.77, 7.17], [2.63, 12.23, 10.11], [6.15, 13.58, 10.41], [6.67, 6.92, 11.55]], "Se": [[0.66, 12.35, 11.38], [12.94, 10.33, 4.42], [9.92, 2.62, 10.31], [13.49, 13.3, 2.36], [8.97, 6.3, 11.31], [13.97, 11.5, 7.51], [5.11, 3.06, 5.92], [3.15, 5.81, 4.57], [9.03, 7.61, 5.85], [6.14, 11.9, 8.7], [11.26, 5.87, 8.29], [8.56, 3.79, 6.47], [5.55, 6.2, 9.59], [12.81, 0.78, 5.93], [11.69, 13.52, 9.5], [13.6, 2.78, 8.6], [6.6, 10.63, 5.27], [1.67, 2.21, 5.41], [5.29, 7.27, 6.42], [0.96, 7.91, 6.58], [7.96, 13.77, 11.93], [5.59, 13.13, 2.71], [5.98, 5.87, 13.6], [10.25, 11.68, 6.69], [2.33, 13.97, 8.43], [9.16, 10.66, 10.31], [7.69, 0.05, 6.11], [4.21, 2.62, 2.44], [9.76, 5.12, 2.83], [1.54, 6.8, 11.88]]}}, "density": {"method": "The volume that VASP's r²SCAN+rVV10 gave after the learned potential's quench.", "known_error": "It was about 4% under the measured density in 32 chalcogenide glasses and films.", "g_per_cm3": 4.6}, "thermal_conductivity": {"method": "Calculated by the harmonic theory of Allen and Feldman, in r²SCAN+rVV10 without spin, by our plane-wave PAW DFT code. That relaxed the cell's atoms again at its volume, to 0.003 eV/Å, and found its force constants by perturbation theory, at 300 eV and Γ. They were interpolated to 4×4×4 wavevectors, with the long-ranged forces of the Born charges. A mode's diffusivity sums its couplings to the others by the heat flux, and we gave that sum's delta function a Gaussian's standard deviation of 0.46 meV, which is four spacings of the lower half of the modes. The modes have Bose–Einstein statistics, and the structure is frozen at every temperature. Anharmonicity, the long free paths of sound waves, any electrons' heat and a film's interfaces are left out.", "known_error": "It usually reads low, and it failed its check on changes. For about 35 chalcogenide glasses and films at room temperature, it gave a median of about 0.75 of the measured value, and 0.6 to 1.15 for eight in ten. Most bulk selenides read about 0.7, as did Ge₂Sb₂Te₅, the best-measured film, while one laboratory's films and two Te-rich glasses mostly read high. It followed the changes among bulk Ge–Ga–Se glasses, but among like tellurides it did worse than assuming none. Other temperatures are unchecked, and many such glasses soften or crystallise below 600 K.", "at_300_k_w_per_m_k": 0.169, "along_x_y_and_z_at_300_k_w_per_m_k": [0.178, 0.15, 0.18], "by_temperature_w_per_m_k": {"100 K": 0.15, "150 K": 0.161, "200 K": 0.165, "250 K": 0.168, "300 K": 0.169, "400 K": 0.17, "500 K": 0.171, "600 K": 0.171}}, "dielectric_response": {"method": "Perturbation theory in r²SCAN+rVV10 by our DFT code, on one shifted k-point, with the ions' part from the harmonic modes at Γ. One soft mode can dominate that part in a cell.", "known_error": "These weren't checked against measurements, and defect levels in a quenched cell's gap can inflate them. In 99 chalcogenide cells the electronic constant was a median 6% above that of a method in VASP, and the static one 9%. In this cell, the program warned that the k-points may be too few for this response.", "electronic_dielectric_constant": 11.7, "static_dielectric_constant": 15.5, "mean_born_charges_e": {"As": 0.16, "Ge": 2.03, "Se": -1.63}}, "run_times": ["r²SCAN+rVV10 relaxation, perturbation theory with a field and Allen–Feldman sums in our DFT code (100 atoms): 1,114 s on 16 vCPUs (AMD EPYC)."]}